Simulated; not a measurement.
{"formula": "Ca3MgTe4", "space_group": "Cmmm", "property": "refractive index and optical absorption", "method": {"name": "r²SCAN+rVV10 by independent particles, moved to HSE06's gap, without excitons, local fields, phonons or spin–orbit coupling", "program": "dft", "known_error": "In our tests on 54 crystals with direct gaps over 1.2 eV, it missed the refractive index measured below the gap by 3% on average, while Abbe numbers were about a quarter too high, and absorption near the edge was often only half the measured."}, "notes": ["If p, d or f levels of Te form a band edge, spin–orbit coupling mixes them, which can brighten a weak or forbidden transition, though not one that parity forbids, and can shrink the spread between polarisations.", "The onsets share the error of HSE06's gap. In our tests on 150 semiconductors to which it gave 1 to 4 eV, HSE06 missed the measured gap by 0.3 eV on average, and was up to about 1 eV too narrow in ionic ones.", "The remaining notes are on the crystal's structure and ground state.", "The gap in r²SCAN+rVV10 is typically 20 to 30% too narrow, by our tests.", "With spin–orbit coupling a gap in r²SCAN+rVV10 is usually too narrow, so it needn't be nearer the real one than the gap without."], "caution": "Some of these results are doubtful; see the notes after them.", "structure": {"cell": {"a": 8.832, "b": 12.506, "c": 4.417}, "sites": [["Ca", "2a", 0, 0, 0], ["Ca", "4f", 0.25, 0.25, 0.5], ["Mg", "2b", 0.5, 0, 0], ["Te", "4h", 0.2632, 0, 0.5], ["Te", "4i", 0, 0.2558, 0]], "relaxed_in": "r²SCAN+rVV10", "starting_structure": "a calculated one, made by putting other elements into a structure from the Materials Project or the Crystallography Open Database and relaxing it with the learned potential PET-OMat"}, "values": {"refractive_index_at_long_wavelengths": 2.5, "electronic_permittivity": 6.25, "refractive_index_at_589_nm": 2.69, "refractive_index_at_589_nm_by_polarisation": {"along a": 2.7, "along b": 2.69, "along c": 2.69}, "birefringence_at_long_wavelengths": 0.006, "birefringence_at_589_nm": 0.012, "abbe_number": null, "onset_of_direct_absorption_at_1_per_μm_eV": 2.88, "onset_above_band_gap_eV": 0.65, "onset_of_direct_absorption_at_10_per_μm_eV": 3.69, "direct_absorption_at_589_nm_per_μm": 0, "efficiency_of_an_ideal_solar_cell_0.5_μm_thick_by_direct_absorption_percent": 5.4}, "ground_state": {"method": "r²SCAN+rVV10", "program": "dft", "energy_above_hull_meV_per_atom": 30, "magnetic_order": "none"}, "notes_on_the_results": {"notes": ["Every transition is moved up by 0.40 eV, which makes the least direct gap 2.40 eV, as in HSE06. The band gap in HSE06 is 2.23 eV, and without phonons nothing is absorbed between the two.", "The transition across r²SCAN+rVV10's least direct gap, at Γ, is weak: its Kane energy 2|p|²/m is 0.28 eV, as a mean over polarisations (0.21 along a, 0.01 along b and 0.63 along c). That is summed over the 3 transitions within about 0.03 eV of the lowest. The first transition at that point whose mean Kane energy is 1 eV or more lies 0.41 eV higher.", "Direct absorption that is under 1 per μm, but can still matter in a thick piece, begins at the least direct gap of 2.40 eV.", "Some polarisation reaches 1 per μm at 2.85 eV, and at 2.95 eV all of them do, a spread of 0.09 eV. By axis, it is first reached at 2.85 eV along a, 2.95 eV along b and 2.88 eV along c.", "Up to 9 eV, the mean ε₂, smoothed, has peaks of 12 at 4.4 eV and 12 at 5.8 eV.", "The mean index rises by 0.1714 from 656 to 486 nm, for an Abbe number of 9.9, which doesn't count, since the crystal absorbs at or near those wavelengths.", "Sunlight (AM1.5G) offers 10.0 mA/cm² above the band gap of 2.23 eV, of which a film 500 nm thick on a mirror, with no reflection at its front, absorbs 3.1 by direct transitions. With only the radiative loss of a perfect absorber with that gap, a film's efficiency would be 5.4%.", "Spin–orbit coupling, which is left out, narrows the least direct gap by 0.30 eV, and may move the onsets by as much. The absorption at 589 nm could then be much stronger. A solar cell's efficiency could be far from this one."]}, "run_times": {"this_property": ["HSE06 single point with band energies (8 atoms, 45 k-points, bands at 2 k-points): 22 s on 16 vCPUs (Intel Xeon).", "r²SCAN+rVV10 single point with independent-particle optics, 2 runs (8 atoms, 80 k-points): 24 s (1 k-point for the optics, 31 empty bands) and 2.7 min (59 empty bands) on 4 vCPUs.", "Together these used 18 vCPU-minutes."]}}